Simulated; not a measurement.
{"formula": "Ge3TeSe2", "space_group": "P3m1", "property": "Seebeck coefficient against doping and temperature", "of": {"carriers": "electrons"}, "method": {"name": "Boltzmann equation at a constant relaxation time, on r²SCAN's bands with spin–orbit coupling and without rVV10", "program": "The DFT code and BoltzTraP2 26.3.1", "known_error": "In our tests on 18 doped crystals with gaps under 1 eV in r²SCAN, it missed 76 measured coefficients by 24 μV/K in the median, and nine in ten by under 100. Our checks add no k-points between the lines that a note describes, so a value can occasionally be off by several times what they show, above all where many bands cross near an edge, as in a supercell."}, "notes": ["The undoped values hang on the gap, and the coefficient above all on the assumption that electrons and holes have the same relaxation time. At 300 K they hold only for a perfect crystal, since a real one's defects can outnumber so few carriers.", "Each mass is that of one parabolic band with as many electrons and the same conductivity or Seebeck coefficient. Those are of the electrons alone, and count the undoped crystal's own among them.", "The values without an axis are for grains of all orientations side by side.", "While one sign of carrier conducts, the coefficient depends on how the relaxation time changes with energy, and not on its length. The second set of values has scattering in proportion to the density of states, which in doped crystals missed measurements by more, nearly always falling short, and sometimes had the wrong sign.", "Doping only moves the Fermi level in the static crystal's bands, which is crude at 10²¹ per cm³. Phonon drag and polarons are left out, and whether the crystal can be so doped or so heated isn't calculated.", "The remaining notes are on the crystal's structure and ground state.", "Without spin–orbit coupling, a narrow gap in r²SCAN+rVV10 of a compound of Sb, Te, Hg or Tl can be too wide as well as too narrow.", "With spin–orbit coupling a gap in r²SCAN+rVV10 is usually too narrow, so it needn't be nearer the real one than the gap without."], "caution": "Some of these results are doubtful; see the notes after them.", "structure": {"cell": {"a": 4.007, "c": 10.456}, "sites": [["Ge", "1a", 0, 0, 0], ["Ge", "1b", "1/3", "2/3", 0.323], ["Ge", "1c", "2/3", "1/3", 0.6801], ["Te", "1a", 0, 0, 0.4702], ["Se", "1b", "1/3", "2/3", 0.8038], ["Se", "1c", "2/3", "1/3", 0.1246]], "relaxed_in": "r²SCAN+rVV10", "starting_structure": "a calculated one from the Open Quantum Materials Database"}, "values": {"net_doping_per_cm3": [1e+18, 1e+19, 1e+20, 1e+21], "seebeck_coefficient_microvolt_per_K": {"300 K": [-432, -240, -86, -48], "600 K": [-326, -331, -160, -92], "900 K": [-109, -272, -230, -132]}, "seebeck_coefficient_with_scattering_by_density_of_states_microvolt_per_K": {"300 K": [-383, null, -49, 6], "600 K": [-335, -269, -96, 5], "900 K": [-153, -235, -137, -13]}, "seebeck_coefficient_by_axis_microvolt_per_K": {"a": {"300 K": [-443, -250, -95, -55], "600 K": [-227, -344, -176, -102], "900 K": [-21, -235, -250, -141]}, "c": {"300 K": [-424, -231, -77, -34], "600 K": [-443, -319, -144, -74], "900 K": [-265, -321, -206, -114]}}, "conductivity_over_relaxation_time_1e18_per_ohm_m_s": {"300 K": [0.13, 1.3, 13, 92], "600 K": [0.21, 1.3, 12, 90], "900 K": [1.2, 1.7, 11, 87]}, "conductivity_over_relaxation_time_by_axis_1e18_per_ohm_m_s": {"a": {"300 K": [0.087, 0.88, 9.2, 90], "600 K": [0.17, 0.91, 9.1, 88], "900 K": [1.1, 1.4, 9.0, 84]}, "c": {"300 K": [0.23, 2.3, 19, 96], "600 K": [0.28, 1.9, 17, 94], "900 K": [1.3, 2.1, 15, 91]}}, "undoped_seebeck_coefficient_microvolt_per_K": {"300 K": null, "600 K": -105, "900 K": -79}, "undoped_seebeck_coefficient_with_scattering_by_density_of_states_microvolt_per_K": {"300 K": null, "600 K": -200, "900 K": -134}, "undoped_seebeck_coefficient_by_axis_microvolt_per_K": {"a": {"300 K": 200, "600 K": 59, "900 K": 11}, "c": {"300 K": null, "600 K": -398, "900 K": -248}}, "undoped_conductivity_over_relaxation_time_1e18_per_ohm_m_s": {"300 K": 0.00084, "600 K": 0.15, "900 K": 1.1}, "undoped_conductivity_over_relaxation_time_by_axis_1e18_per_ohm_m_s": {"a": {"300 K": 0.0008, "600 K": 0.15, "900 K": 1.1}, "c": {"300 K": null, "600 K": 0.16, "900 K": 1.2}}, "undoped_carriers_of_each_sign_per_cm3": {"300 K": 3700000000000000.0, "600 K": 7.4e+17, "900 K": 6e+18}, "fermi_level_above_the_conduction_band_bottom_eV": {"300 K": [-0.07, 0.0, 0.11, 0.39], "600 K": [-0.17, -0.07, 0.09, 0.37], "900 K": [-0.19, -0.14, 0.04, 0.33]}, "conductivity_mass_in_electron_masses": {"300 K": [0.21, 0.21, 0.23, 0.31], "600 K": [0.23, 0.23, 0.24, 0.31], "900 K": [0.25, 0.25, 0.26, 0.33]}, "seebeck_mass_in_electron_masses": {"300 K": [0.62, 0.62, 0.65, 1.6], "600 K": [0.67, 0.67, 0.73, 1.6], "900 K": [0.83, 0.83, 0.91, 1.7]}, "highest_power_factor_over_relaxation_time_1e10_W_per_m_K2_s": {"300 K": 21, "600 K": 77, "900 K": 150}, "doping_at_that_power_factor_per_cm3": {"300 K": 1e+21, "600 K": 1e+21, "900 K": 1e+21}, "seebeck_coefficient_at_that_power_factor_microvolt_per_K": {"300 K": -48, "600 K": -92, "900 K": -132}, "with_a_coefficient_of_at_least_100_microvolt_per_K": {"highest_power_factor_over_relaxation_time_1e10_W_per_m_K2_s": {"300 K": 10, "600 K": 45}, "doping_at_that_power_factor_per_cm3": {"300 K": 4e+19, "600 K": 4e+20}, "seebeck_coefficient_at_that_power_factor_microvolt_per_K": {"300 K": -131, "600 K": -100}}, "gap_of_these_bands_eV": 0.44}, "ground_state": {"method": "r²SCAN+rVV10", "program": "dft", "energy_above_hull_meV_per_atom": 55, "magnetic_order": "none"}, "notes_on_the_results": {"notes": ["The undoped crystal's own electrons and holes change the coefficient by 10 μV/K or more up to 10¹⁸ per cm³ at 600 K and up to 10¹⁹ at 900 K, and the second set's often at heavier doping and lower temperature too. Those values hang on the gap, and on giving electrons and holes the same relaxation time. r²SCAN usually makes a gap too narrow. HSE06 gives these bands a gap of 0.55 eV.", "The bands have a gap of 0.44 eV, against a gap of 0.55 eV without spin–orbit coupling.", "Within 0.3 eV of their bottom, the conduction bands have minima at L (3 valleys). Valleys with a barrier of under 15 meV between them count as one. Where two bands cross, the interpolation can make the crossing look like a valley.", "The sums count the calculated bands' states within 1.2 eV of the band edges, with BoltzTraP2's limit on the Fermi function's argument (fd._FD_XMAX) set to 60. For the second set, our script finds the mean squared velocity at each energy in bins of 0.005 meV, on up to eight randomly shifted k-meshes.", "BoltzTraP2 interpolated the bands from 1,776 k-points that symmetry leaves distinct, and misses further points near the edges by about 2 meV. The crystal's lattice planes lie up to 10.5 Å apart, so each k-point near a band edge was put on a line of 12 across the zone, at right angles to those planes. As a check, the sums were repeated with lines of half as many, and with a Fourier series that is smoother from one line to the next, each time with other random shifts. That changes the given tables of Seebeck coefficients and conductivities by 5% or less, with a coefficient's size taken as at least 86 μV/K and at most 500. Any that it changes by over 5%, or doesn't give, is null, as is an axis's coefficient wherever its conductivity is. So is any mass or power factor that rests on one, or itself changes by over 10%, or whose best doping isn't settled.", "The highest power factor is sought among the dopings of 10¹⁷ to 10²¹ per cm³ that give the coefficient the carriers' own sign, and leave the Fermi level within 0.5 eV of the gap. At 300, 600 and 900 K it is still rising at one of those limits. At 300 and 600 K its coefficient is under 100 μV/K in size, so the carriers' own conduction of heat would leave a poor thermoelectric."]}, "run_times": {"this_property": ["r²SCAN single point, 2 runs (6 atoms): 5 s (72 k-points) and 8 s (243 k-points) on 4 vCPUs.", "r²SCAN single point with band energies (6 atoms, 192 k-points, bands at 124 k-points): 11 s on 16 vCPUs (Intel Xeon).", "r²SCAN single point with band energies, 2 runs (6 atoms, 192 k-points): 6 s (bands at 15 k-points) and 14 s (bands at 39 k-points) on 4 vCPUs.", "r²SCAN+SOC single point with band energies, 4 runs (6 atoms, 144 k-points): from 11 s (bands at 31 k-points) to 34 s (bands at 254 k-points) on 16 vCPUs (AMD EPYC), summing to 99 s.", "r²SCAN+SOC single point with band energies, 5 runs (6 atoms, 144 k-points): from 3.9 min to 5.8 min (both of those: bands at 228 k-points) on 4 vCPUs (Intel Xeon), summing to 22 min.", "BoltzTraP2, band interpolation and Boltzmann transport, 3 runs (6 atoms, 12 bands): from 44 s to 75 s (both of those: 1,776 irreducible k-points) on 4 vCPUs (AMD EPYC), summing to 3.1 min.", "BoltzTraP2, band interpolation and search for valleys (6 atoms, 12 bands, 640 irreducible k-points): 22 s on 4 vCPUs (AMD EPYC).", "Together these used 2.2 vCPU-hours."]}}